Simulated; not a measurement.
{"material": "amorphous Si₈₄Mg₁₆ oxynitride with 30% N", "nominal_atomic_percent": {"Mg": 6.15, "N": 18.46, "O": 43.08, "Si": 32.31}, "how_its_cells_were_made": "The learned potential PET-MAD-S 1.6 cooled 6 melts of about 98 atoms (starting temperature 3900 to 4200 K) at 85 to 92 K/ps, with its pressure corrected to DFT's, to 45% of their starting temperature, and then to 300 K in a few ps. VASP, in r²SCAN+rVV10 without spin, then relaxed each glass's atoms and volume at 0 K. Springs kept the hot anions from pairing. So fast a quench leaves more disorder than a real glass has, and the composition may really crystallise or unmix.", "cells": 6, "density": {"method": "The volume that VASP's r²SCAN+rVV10 gave after the learned potential's quench.", "known_error": "It was 4% from the measured density (root mean square) in 45 oxide glasses and dense films.", "g_per_cm3": 2.7}, "thermal_conductivity": {"method": "Calculated by the harmonic theory of Allen and Feldman, in r²SCAN+rVV10 without spin, by our plane-wave PAW DFT code. That relaxed each cell's atoms again at its volume, to 0.003 eV/Å, and found its force constants by perturbation theory, at 500 eV and Γ. They were interpolated to 4×4×4 wavevectors, with the long-ranged forces of the Born charges. A mode's diffusivity sums its couplings to the others by the heat flux, and we gave that sum's delta function a Gaussian's standard deviation of 1.6 to 1.7 meV, which is four spacings of the lower half of the modes. The modes have Bose–Einstein statistics, and the structure is frozen at every temperature. Anharmonicity, the long free paths of sound waves, any electrons' heat and a film's interfaces are left out.", "known_error": "It usually reads low, and it failed its check on films. For about 55 bulk oxide glasses at room temperature, it gave a median 0.8 of the measured value, and 0.65 to 1.1 for eight in ten. About a quarter of those were measured as diffusivities, which we multiplied by our own heat capacities. For 19 oxide and nitride films the median was 0.8 too, but that range was 0.5 to 1.6, and it predicted the changes between one laboratory's films no better than assuming none. In–Zn and In–Ga–Zn oxides read 0.45 to 0.75, and no oxide of Hf or Zr could be checked. Other temperatures are nearly unchecked, and the cold values can be much lower still, as Si₃N₄'s was at 100 K.", "numerical_tests": "In tests on three to fourteen oxide cells each, other k-points, a higher cutoff or HSE06 moved the value at 300 K by under 2%. Twice the atoms moved Al₂O₃'s by 2%, and SiO₂'s by −1 ± 8%. VASP's force constants, with our own sum, agreed within 3% in two cells.", "at_300_k_w_per_m_k": 1.1, "its_standard_error_over_the_cells": 0.03, "by_cell_at_300_k_w_per_m_k": {"1": 1.13, "2": 1.06, "3": 1.11, "4": 0.973, "5": 1.1, "6": 1.21}, "thermal_diffusivity_at_300_k_mm2_per_s": 0.552, "by_temperature_w_per_m_k": {"100 K": 0.467, "150 K": 0.702, "200 K": 0.875, "250 K": 1.0, "300 K": 1.1, "400 K": 1.23, "500 K": 1.31, "600 K": 1.36}}, "minimum_thermal_conductivity": {"method": "Cahill and Pohl's formula, for comparison, with the speeds of sound from Voigt's averages of VASP's r²SCAN+rVV10 elastic constants. For those a learned potential proposed how the ions follow a strain.", "known_error": "For about 75 oxides and nitrides, the value at 300 K was a median 1.0 times the measured one, and 0.7 to 1.6 for eight in ten. Such cells' Young's moduli average about a fifth under the measured ones, so the speeds are probably a tenth low.", "longitudinal_and_transverse_speeds_km_per_s": [7.46, 4.31], "at_300_k_w_per_m_k": 1.3, "at_high_temperature_w_per_m_k": 1.7}, "thermodynamics": {"method": "Our harmonic sums over the same r²SCAN+rVV10 modes of our DFT code, at constant volume.", "known_error": "They weren't checked against measurements. They leave out anharmonicity, expansion, the glass transition and the configurational entropy.", "heat_capacity_j_per_g_k": {"100 K": 0.228, "150 K": 0.387, "200 K": 0.524, "250 K": 0.64, "300 K": 0.738, "400 K": 0.883, "500 K": 0.981, "600 K": 1.05}, "vibrational_entropy_at_300_k_j_per_k_and_mole_of_atoms": 12.7, "zero_point_energy_mev_per_atom": 103.0}, "vibrations": {"method": "Our sums over the same harmonic r²SCAN+rVV10 modes and Allen–Feldman diffusivities of our DFT code, with the cells pooled. A participation ratio is 1 where all atoms share a mode's energy equally.", "known_error": "They weren't checked against measurements. In four cells of various glasses, VASP's wavenumbers agreed within about 5 cm⁻¹ (root mean square). So small a cell describes the lowest band poorly, and overstates a localised mode's participation ratio.", "columns": ["per cent of the modes", "their mean diffusivity in mm²/s", "per cent of the conductivity at 300 K", "their mean participation ratio at Γ", "per cent of the infrared intensity at Γ, by the Born charges of every cell"], "by_wavenumber_per_cm": {"0 to 100": [3.1, 1.177, 11.0, 0.37, 0.1], "100 to 200": [10.7, 0.777, 24.3, 0.44, 1.0], "200 to 300": [13.1, 0.641, 22.8, 0.45, 2.0], "300 to 400": [13.2, 0.545, 17.6, 0.48, 4.1], "400 to 500": [11.9, 0.43, 10.8, 0.47, 8.7], "500 to 600": [7.8, 0.345, 4.8, 0.39, 5.9], "600 to 700": [6.4, 0.335, 3.1, 0.35, 4.7], "700 to 800": [7.5, 0.262, 2.3, 0.3, 8.8], "800 to 900": [6.4, 0.185, 1.1, 0.22, 15.4], "900 to 1000": [6.9, 0.181, 0.8, 0.17, 22.0], "1000 to 1100": [6.9, 0.242, 0.9, 0.19, 16.6], "1100 to 1200": [4.7, 0.263, 0.5, 0.14, 8.4], "1200 to 1300": [1.3, 0.126, 0.0, 0.05, 2.0], "1300 to 1400": [0.1, 0.04, 0.0, 0.02, 0.2]}}, "dielectric_response": {"method": "Perturbation theory in r²SCAN+rVV10 by our DFT code, on a shifted 2×2×2 mesh, with the ions' part from the harmonic modes at Γ. One soft mode can dominate that part in a cell, so these are medians over every cell.", "known_error": "These weren't themselves checked against measurements. In 356 oxide cells both constants were a median 2% above those of a method in VASP, whose static constant erred by about 25% against measured oxides. That one was 1.6 to 1.8 times too high for five of nine films with much La or Zr, and only 0.4 to 0.6 of the four highest measured constants, those of Nb₂O₅, SrTa₂O₆, LaLuO₃ and a bismuth borate.", "electronic_dielectric_constant": 2.83, "static_dielectric_constant": 6.32, "mean_born_charges_e": {"Mg": 2.05, "N": -2.13, "O": -1.79, "Si": 3.22}}, "run_times": ["r²SCAN+rVV10 relaxation, perturbation theory with a field and Allen–Feldman sums in our DFT code, 6 runs (96 to 99 atoms): 303 to 438 s each on 16 vCPUs (AMD EPYC)."]}